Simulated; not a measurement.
{"material": "amorphous SiO₂/largely crystalline HfO₂ with an oxide layer of 50% Ce and 50% W", "family": "dipole layers between amorphous silica and largely crystalline hafnia", "design": {"dopant": "Ce", "codopant": "W", "share": 50}, "added_cations_1e14_per_cm2": {"Ce": 3.63, "W": 3.63}, "method": "Learned potentials made this structure. NEP89 quenched the two films, and PET-MAD relaxed them, and then, with every mass set to 25 u, melted the middle of the stack at 5000 K, held it at 3200 K for 4.5 ps, cooled it to 1400 K in 9 ps and then to 100 K, and relaxed it. r²SCAN at 500 eV (PAW, Γ point, dipole correction) then relaxed it for up to 12 steps, towards 0.12 eV/Å. Atoms tagged 0 stayed where the potentials put them, and those tagged 2 moved as one body. The undoped stacks' and crystalline oxides' values were calculated beforehand in the DFT code, with the same PAW files. A threshold shift is the vacuum step of a blank, which is the same stack with a layer of HfO₂, less this stack's.", "check_against_measurements": "This method missed its check: for six elements, differences between mean shifts were 0.32 V off, where 0.25 was allowed and predicting no change gives 0.44. That supports a large change's direction, and not its size. The other quantities are unchecked. No measured shift was compared for Ce. No measured shift was compared for W.", "limits": "There is no silicon channel, gate metal or fixed charge, and the layer was put at the interface by hand. The potentials have no explicit long-range electrostatics. PET-MAD's energies favour large dipoles more than r²SCAN's do, so it probably exaggerates differences between layers. The slab's free faces can set its gap. The melt's height is fixed by an assumed volume for each oxide, which the added thickness mostly repeats.", "note": "This is one small glass. Its step scatters from glass to glass by 0.6 to 1.2 V, depending on the layer, so only the mean of many is a prediction. A state's shares are as the DFT code divides it among the atoms, and another division would give other shares.", "zero_of_the_shifts": "The blank only adds HfO₂ to HfO₂, which should shift nothing, yet its vacuum step lies 0.26 ± 0.05 V from that of the stack with no layer, for an unknown cause. So the zero of these shifts is unsure by about that much, and those from the blank were mostly more negative than the measured ones.", "threshold_shift_of_all_cells_V": {"mean": -0.465, "standard_error": 0.059, "cells": 124, "mean_from_the_stack_with_no_layer": -0.196}, "r2SCAN": {"vacuum_step_hafnia_less_silica_eV": -0.501, "slab_gap_eV": 0.851, "highest_filled_state_shares": {"O": 0.95, "Si": 0.0, "Hf": 0.05, "Ce": 0.0, "W": 0.0}, "lowest_empty_state_shares": {"O": 0.04, "Si": 0.0, "Hf": 0.0, "Ce": 0.96, "W": 0.0}, "threshold_shift_V": -0.383, "largest_force_left_eV_per_angstrom": 0.074, "dopants": {"Ce": {"effective_coordination_number": 4.75, "oxygen_bond_angstrom": 2.214, "share_of_its_oxygens_on_Si": 0.2, "share_of_its_oxygens_on_Hf": 0.47}, "W": {"effective_coordination_number": 4.22, "oxygen_bond_angstrom": 1.808, "share_of_its_oxygens_on_Si": 0.0, "share_of_its_oxygens_on_Hf": 0.65}}, "Si_O_Si_bridges": 47, "oxygens_on_one_Si": 3, "O_O_bonds": 0}, "structure_from_the_learned_potentials": {"cell_angstrom": [10.5, 10.5, 30.0], "elements": "O Si O O O O Si O O O Si O O Si O O Si Si Si O O Si O O O Si Si O Si O O O Si O O Si Si O O Si O Si O Si O O O O Si Si O O Si O O Si O O Si O O O O O O O Si O O O Si O O O Hf O O O O O Hf O O Hf O O Hf O O O Hf O O O Hf O O O Hf O Hf O O O O O O O O O O O Hf O O Hf Hf Hf O O Hf O O Hf Hf Hf Hf Hf Hf Hf O O O Hf Hf Hf O O O O O O Hf O Ce W O O O Ce O O O O O O O O Ce O O Ce O O W O O O W O O W", "tags": "0100100010110011011101001011001101001001100010000001001000010111011011111122122211121122122121122121112221121222221121222221212221111111211112121111111111111111111111111111", "positions_angstrom": [[7.891, 5.193, 6.313], [9.397, 1.646, 10.333], [6.822, 0.282, 8.042], [1.609, 0.13, 7.993], [1.776, 1.643, 10.297], [0.536, 1.276, 5.871], [8.693, 3.921, 6.977], [8.406, 7.182, 8.014], [3.157, 9.334, 11.877], [0.491, 7.145, 7.906], [9.018, 4.516, 10.128], [7.858, 1.71, 9.847], [2.058, 3.404, 5.363], [9.74, 7.282, 8.953], [9.719, 6.022, 10.074], [7.04, 8.782, 9.813], [4.563, 2.6, 8.251], [2.35, 8.026, 11.409], [3.481, 5.162, 11.466], [7.594, 4.415, 10.92], [5.439, 8.671, 7.746], [9.889, 9.223, 11.327], [3.94, 5.146, 5.224], [1.858, 6.798, 5.633], [3.273, 5.298, 9.866], [4.308, 0.776, 5.923], [6.682, 5.29, 11.942], [0.795, 8.407, 11.846], [6.03, 9.64, 8.896], [7.02, 7.79, 5.84], [7.113, 5.346, 13.491], [3.855, 1.261, 11.89], [7.302, 1.797, 8.309], [9.793, 8.659, 9.798], [4.41, 7.724, 5.478], [0.564, 7.515, 6.31], [6.146, 7.808, 10.741], [9.622, 7.086, 5.682], [4.414, 2.258, 5.174], [3.082, 2.321, 10.967], [9.769, 0.374, 11.306], [1.221, 1.483, 8.795], [6.127, 2.892, 8.349], [3.434, 6.524, 5.96], [5.07, 4.976, 11.883], [3.928, 3.719, 7.297], [5.436, 10.142, 5.565], [4.317, 1.161, 7.514], [8.194, 6.815, 6.434], [3.628, 3.622, 5.708], [8.135, 2.38, 7.025], [5.61, 0.194, 12.9], [0.884, 2.815, 6.292], [3.536, 6.479, 7.57], [10.131, 1.346, 8.932], [1.424, 10.497, 6.371], [8.848, 4.271, 8.538], [2.868, 0.084, 5.635], [5.616, 8.594, 6.129], [9.802, 3.189, 10.765], [0.703, 9.109, 6.052], [7.105, 6.748, 11.406], [2.829, 3.699, 11.824], [4.976, 10.241, 10.023], [10.112, 3.799, 6.204], [4.018, 2.683, 9.729], [3.596, 6.716, 9.153], [1.507, 2.741, 7.808], [5.05, 7.093, 9.784], [8.865, 8.689, 12.449], [4.593, 10.127, 11.668], [2.545, 7.801, 9.795], [6.474, 8.666, 20.839], [4.714, 0.744, 19.08], [10.148, 0.62, 23.297], [8.401, 10.004, 23.01], [10.357, 0.803, 21.084], [6.649, 9.682, 24.821], [8.399, 7.281, 22.818], [8.396, 2.031, 22.81], [8.546, 4.117, 14.161], [8.735, 2.568, 15.648], [8.14, 6.518, 19.088], [4.898, 8.535, 24.399], [7.526, 3.484, 17.872], [3.188, 8.562, 20.844], [1.397, 8.536, 24.402], [1.397, 4.758, 23.012], [4.134, 6.002, 16.114], [4.897, 10.005, 23.007], [8.397, 3.282, 24.396], [6.978, 8.637, 17.562], [8.398, 4.756, 23.01], [1.376, 10.333, 15.129], [8.255, 7.545, 20.768], [3.149, 1.989, 24.766], [3.152, 7.241, 24.775], [8.444, 8.185, 15.04], [6.648, 5.87, 23.301], [3.13, 0.757, 21.171], [10.171, 10.462, 19.251], [0.838, 7.57, 15.412], [4.895, 4.757, 23.011], [6.644, 7.242, 24.769], [6.647, 1.99, 24.764], [3.125, 3.201, 20.342], [4.891, 4.056, 18.014], [4.894, 7.282, 22.815], [6.503, 0.787, 20.991], [4.895, 2.031, 22.81], [10.144, 1.988, 24.769], [1.397, 10.006, 23.009], [3.147, 0.62, 23.295], [1.394, 7.284, 22.82], [3.222, 5.985, 21.154], [1.499, 2.024, 20.711], [8.399, 8.534, 24.401], [5.305, 7.573, 17.199], [3.146, 9.682, 24.822], [1.394, 2.033, 22.812], [4.896, 3.282, 24.396], [10.149, 9.681, 24.825], [10.145, 7.239, 24.778], [1.474, 7.269, 20.623], [10.147, 5.872, 23.304], [3.265, 4.887, 19.297], [1.396, 3.284, 24.398], [6.649, 0.619, 23.294], [3.146, 5.872, 23.303], [6.493, 10.039, 19.298], [1.011, 8.991, 19.695], [5.698, 3.746, 20.364], [1.619, 0.9, 19.021], [6.635, 4.943, 19.138], [4.882, 7.453, 20.728], [4.915, 2.018, 20.694], [6.647, 4.43, 24.824], [6.639, 6.161, 21.123], [9.667, 1.874, 18.489], [10.109, 6.644, 21.118], [9.852, 4.886, 17.758], [10.147, 4.429, 24.826], [3.057, 9.954, 19.37], [3.146, 4.43, 24.826], [9.812, 7.005, 13.714], [7.276, 2.13, 16.593], [0.57, 3.706, 20.007], [2.532, 4.102, 17.3], [7.23, 2.771, 13.256], [6.727, 9.228, 14.222], [1.834, 6.205, 19.007], [2.673, 9.109, 17.374], [5.484, 8.608, 11.964], [4.878, 6.253, 19.062], [6.578, 0.854, 15.285], [5.291, 8.421, 15.361], [9.868, 5.003, 13.024], [5.886, 3.203, 15.899], [5.388, 2.234, 13.77], [2.796, 6.546, 12.086], [4.814, 8.759, 18.888], [8.596, 7.084, 17.07], [9.009, 5.658, 15.357], [8.361, 4.124, 20.136], [1.203, 9.101, 16.298], [7.32, 0.838, 17.848], [8.582, 9.341, 19.718], [6.66, 6.095, 17.1], [9.588, 3.641, 18.959], [10.224, 9.437, 17.296], [3.68, 3.404, 14.782], [4.032, 4.254, 16.362]]}, "structure_after_r2SCAN": {"cell_angstrom": [10.5, 10.5, 30.0], "elements": "O Si O O O O Si O O O Si O O Si O O Si Si Si O O Si O O O Si Si O Si O O O Si O O Si Si O O Si O Si O Si O O O O Si Si O O Si O O Si O O Si O O O O O O O Si O O O Si O O O Hf O O O O O Hf O O Hf O O Hf O O O Hf O O O Hf O O O Hf O Hf O O O O O O O O O O O Hf O O Hf Hf Hf O O Hf O O Hf Hf Hf Hf Hf Hf Hf O O O Hf Hf Hf O O O O O O Hf O Ce W O O O Ce O O O O O O O O Ce O O Ce O O W O O O W O O W", "tags": "0100100010110011011101001011001101001001100010000001001000010111011011111122122211121122122121122121112221121222221121222221212221111111211112121111111111111111111111111111", "positions_angstrom": [[7.891, 5.193, 6.313], [9.384, 1.662, 10.331], [6.822, 0.282, 8.042], [1.609, 0.13, 7.993], [1.808, 1.609, 10.292], [0.536, 1.276, 5.871], [8.693, 3.921, 6.977], [8.406, 7.182, 8.014], [3.106, 9.424, 11.9], [0.491, 7.145, 7.906], [9.006, 4.543, 10.122], [7.844, 1.702, 9.85], [2.058, 3.404, 5.363], [9.74, 7.282, 8.953], [9.706, 6.054, 10.074], [7.007, 8.733, 9.84], [4.563, 2.6, 8.251], [2.42, 8.066, 11.378], [3.413, 5.144, 11.448], [7.509, 4.498, 10.781], [5.439, 8.671, 7.746], [9.926, 9.247, 11.243], [3.94, 5.146, 5.224], [1.858, 6.798, 5.633], [3.195, 5.304, 9.854], [4.308, 0.776, 5.923], [6.616, 5.207, 11.936], [0.831, 8.413, 11.716], [6.03, 9.64, 8.896], [7.02, 7.79, 5.84], [7.002, 4.752, 13.431], [3.961, 1.28, 11.869], [7.302, 1.797, 8.309], [9.788, 8.703, 9.719], [4.41, 7.724, 5.478], [0.564, 7.515, 6.31], [6.137, 7.71, 10.747], [9.622, 7.086, 5.682], [4.414, 2.258, 5.174], [3.102, 2.308, 10.977], [9.802, 0.385, 11.283], [1.221, 1.483, 8.795], [6.127, 2.892, 8.349], [3.434, 6.524, 5.96], [5.004, 4.958, 11.825], [3.928, 3.719, 7.297], [5.436, 10.142, 5.565], [4.317, 1.161, 7.514], [8.194, 6.815, 6.434], [3.628, 3.622, 5.708], [8.135, 2.38, 7.025], [5.75, 0.081, 12.766], [0.884, 2.815, 6.292], [3.536, 6.479, 7.57], [10.128, 1.367, 8.932], [1.424, 10.497, 6.371], [8.848, 4.271, 8.538], [2.868, 0.084, 5.635], [5.616, 8.594, 6.129], [9.775, 3.206, 10.74], [0.703, 9.109, 6.052], [7.022, 6.759, 11.708], [2.754, 3.69, 11.801], [4.968, 10.261, 9.984], [10.112, 3.799, 6.204], [4.019, 2.714, 9.73], [3.678, 6.674, 9.144], [1.507, 2.741, 7.808], [5.198, 6.872, 9.717], [8.917, 8.654, 12.338], [4.597, 10.113, 11.628], [2.75, 7.863, 9.791], [7.017, 8.343, 20.564], [5.254, 0.434, 18.826], [10.689, 0.284, 23.044], [8.942, 9.668, 22.758], [10.892, 0.522, 20.812], [7.19, 9.346, 24.569], [8.94, 6.945, 22.565], [8.937, 1.695, 22.558], [8.799, 3.93, 13.901], [9.182, 2.378, 15.347], [8.658, 6.209, 18.827], [5.439, 8.199, 24.146], [7.984, 3.196, 17.606], [3.716, 8.258, 20.619], [1.938, 8.201, 24.15], [1.938, 4.422, 22.76], [4.59, 5.694, 15.925], [5.438, 9.669, 22.755], [8.938, 2.946, 24.144], [7.411, 8.36, 17.303], [8.94, 4.42, 22.758], [2.01, 10.298, 14.982], [8.795, 7.227, 20.52], [3.69, 1.654, 24.514], [3.694, 6.905, 24.522], [8.806, 8.021, 14.832], [7.189, 5.534, 23.049], [3.66, 0.432, 20.906], [10.705, 10.191, 18.996], [1.288, 7.529, 14.957], [5.437, 4.421, 22.759], [7.186, 6.906, 24.517], [7.188, 1.654, 24.512], [3.709, 2.896, 20.15], [5.354, 3.739, 17.798], [5.435, 6.946, 22.562], [7.049, 0.452, 20.726], [5.437, 1.695, 22.558], [10.685, 1.652, 24.517], [1.938, 9.67, 22.757], [3.688, 0.284, 23.043], [1.936, 6.948, 22.568], [3.735, 5.668, 20.903], [2.067, 1.723, 20.467], [8.94, 8.198, 24.148], [5.728, 7.264, 16.981], [3.688, 9.347, 24.57], [1.935, 1.697, 22.56], [5.437, 2.946, 24.144], [10.69, 9.345, 24.573], [10.686, 6.903, 24.526], [2.002, 6.989, 20.38], [10.688, 5.536, 23.052], [3.736, 4.582, 19.077], [1.937, 2.948, 24.146], [7.191, 0.283, 23.042], [3.688, 5.536, 23.051], [7.009, 9.733, 19.044], [1.548, 8.709, 19.431], [6.329, 3.377, 20.124], [2.158, 0.614, 18.77], [7.156, 4.639, 18.918], [5.409, 7.144, 20.493], [5.468, 1.693, 20.454], [7.188, 4.094, 24.572], [7.18, 5.839, 20.856], [10.208, 1.599, 18.18], [10.647, 6.34, 20.844], [10.344, 4.582, 17.401], [10.688, 4.093, 24.574], [3.574, 9.641, 19.136], [3.687, 4.094, 24.574], [10.112, 6.926, 13.483], [7.785, 1.866, 16.358], [1.244, 3.436, 19.632], [2.987, 3.778, 17.066], [7.814, 2.372, 12.951], [7.046, 9.113, 14.009], [2.382, 5.968, 18.746], [3.211, 8.782, 17.09], [5.31, 8.518, 11.844], [5.379, 5.93, 18.833], [7.046, 0.613, 15.02], [5.706, 8.146, 15.142], [9.82, 5.003, 12.621], [6.351, 2.916, 15.656], [5.876, 2.147, 13.493], [2.748, 6.556, 12.067], [5.308, 8.444, 18.668], [9.014, 6.876, 16.849], [9.361, 5.512, 15.03], [8.98, 3.832, 19.821], [1.765, 8.946, 15.996], [7.863, 0.527, 17.558], [9.145, 8.986, 19.406], [7.128, 5.831, 16.855], [10.21, 3.366, 18.65], [10.798, 9.249, 17.002], [4.146, 3.127, 14.546], [4.497, 3.94, 16.161]]}, "run_times": ["melt and quench of 2 cells with the learned potential PET-MAD, 64 runs (172 atoms): 3,196 to 5,453 s each on 4 vCPUs (AMD EPYC).", "r²SCAN relaxation, 128 runs (172 atoms): 432 to 8,788 s each on 16 vCPUs (AMD EPYC, Intel Xeon).", "HSE06 single point, 4 runs (172 atoms): 599 to 1,943 s each on 16 vCPUs (AMD EPYC, Intel Xeon)."]}